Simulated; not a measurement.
{"formula": "C4H6N4O4", "space_group": "P-1", "property": "band gap", "method": {"name": "HSE06, without phonons or spin–orbit coupling, but for the values that name the coupling", "program": "dft", "known_error": ""}, "notes": ["Coordinates of k are in the reciprocal axes of the conventional cell."], "structure": {"cell": {"a": 4.726, "b": 7.287, "c": 9.61, "alpha": 102.34, "beta": 93.91, "gamma": 106.35}, "sites": [["C", "2i", -0.0021, 0.3806, 0.1766], ["C", "2i", 0.0097, 0.7427, 0.7228], ["C", "2i", 0.1438, 0.108, 0.2549], ["C", "2i", 0.3033, 0.2091, 0.0391], ["H", "2i", 0.1551, 0.42, 0.9827], ["H", "2i", 0.237, 0.126, 0.5834], ["H", "2i", 0.3576, 0.3433, 0.6992], ["H", "2i", 0.396, 0.9877, 0.114], ["H", "2i", 0.4254, 0.8087, 0.3248], ["H", "2i", 0.5159, 0.3068, 0.5456], ["O", "2i", 0.1284, 0.4911, 0.819], ["O", "2i", 0.1521, 0.9939, 0.3318], ["O", "2i", 0.3089, 0.6184, 0.5862], ["O", "2i", 0.4368, 0.1895, 0.9334], ["N", "2i", 0.164, 0.7407, 0.6101], ["N", "2i", 0.1592, 0.3476, 0.0641], ["N", "2i", 0.2887, 0.0945, 0.1345], ["N", "2i", 0.4231, 0.2429, 0.6271]], "relaxed_in": "r²SCAN+rVV10", "starting_structure": "a measured one from the Crystallography Open Database"}, "values": {"band_gap_eV": 2.92, "gap_type": "indirect", "valence_top_at": "zone-boundary point k = (0, 0.5, 0)", "conduction_bottom_at": "zone-boundary point k = (0.5, −0.5, 0)", "least_direct_gap_eV": 2.96, "least_direct_gap_at": "zone-boundary point k = (0.5, −0.5, 0)", "band_gap_with_spin_orbit_eV": 2.92}, "ground_state": {"method": "r²SCAN+rVV10", "program": "dft", "energy_above_hull_meV_per_atom": 169, "band_gap_eV": 1.54, "magnetic_order": "none"}, "notes_on_the_results": {"notes": ["Spin–orbit coupling doesn't change the gap in r²SCAN on this structure, and so is taken not to change HSE06's.", "The remaining notes are on the crystal's structure and ground state.", "Another structure of this formula, in space group R-3, made of separate C₂HO₄ and C₂H₅N₄ groups, lies 32 meV per atom below the crystal."]}, "run_times": {"this_property": ["HSE06 single point with band energies (36 atoms, 40 k-points, bands at 4 k-points): 25 s on 16 vCPUs (AMD EPYC).", "r²SCAN single point, 2 runs (36 atoms): 5 s (36 k-points) and 13 s (140 k-points) on 16 vCPUs (AMD EPYC).", "r²SCAN single point with band energies, 3 runs (36 atoms, 36 k-points): from 9 s (bands at 59 k-points) to 12 s (bands at 134 k-points) on 16 vCPUs (AMD EPYC), summing to 30 s.", "r²SCAN+SOC single point with band energies (36 atoms, 36 k-points, with a search for the band edges over many further k-points): 19 s on 16 vCPUs (AMD EPYC).", "Together these used 25 vCPU-minutes.", "Of these, the runs added for a study of the band edges with spin–orbit coupling (methods run: r²SCAN, r²SCAN+SOC) used 18 vCPU-minutes.", "A calculation may also rest on runs that weren't added for it."]}}